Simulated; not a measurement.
{"formula": "Ca2ScTaN4", "space_group": "P2/m", "property": "orbital make-up of the electronic states", "method": {"name": "r²SCAN, with Löwdin's projections of the states", "program": "our DFT code", "known_error": "In our tests on 61 crystals, our DFT code and VASP agreed within 0.05 eV on a centre and 1 point on a share nine times in ten, but another choice of orbitals often changes a share by 10 to 60% of itself, and typically moves a centre by 0.1 eV, or by 0.3 for an early metal's d and 0.7 for a metal's p."}, "notes": ["Our DFT code projects the states on free atoms' orbitals, made orthogonal by Löwdin's method, and our own script averages over energy, so counts and shares are approximate.", "A shell's centre is the mean energy of the middle 80% of its filled states, over all its element's atoms, and its marks are the means around their 10% and 90% points. Its count includes its share of the bonds, so a formally empty shell has one too.", "What a shell has below the lowest energy that is counted, as in the 2s bands of N, O and F, is left out, so its count can be short.", "Energies are from the valence-band top, and states are counted down to −12 eV. A shell may have gaps between its marks, so its centre is a mean and needn't be a level. Weight in a distant band can pull a mark far out, and the centre too.", "The shares of the highest filled and the lowest empty state are means over any states that are degenerate with them. Those within 0.3 eV can differ, since a flatter band nearby can outweigh that state.", "The rest of the states lies in shells that aren't named, such as most elements' outer s, or in no orbital, as between the atoms. Most metals' empty p shells aren't projected on, so their neighbours' counts and shares take in part of that weight.", "The empty d shell of Ca is projected on for the shares, and not for the counts.", "The d shells of Ca and Sc are wide enough to take in part of the neighbours' states, so their weight in the filled states can be too high.", "These states are calculated without spin–orbit coupling, which would split Ta 5d."], "caution": "The crystal's structure or ground state is in some doubt; see the notes after the results.", "values": {"filled_shells": {"Sc 3d": {"electrons_per_atom": 1.4, "centre_eV": -2.52, "lower_mark_eV": -4.3, "upper_mark_eV": -1.3}, "Ta 5d": {"electrons_per_atom": 2.7, "centre_eV": -3.7, "lower_mark_eV": -4.8, "upper_mark_eV": -2.2}, "N 2p": {"electrons_per_atom": 4.4, "centre_eV": -2.55, "lower_mark_eV": -4.4, "upper_mark_eV": -1.0}}, "shares_within_0.3_eV_of_the_valence_band_top_percent": {"N 2p": 93, "Ca 3d": 2, "Ta 5d": 2, "Sc 3d": 1, "the rest": 2}, "shares_within_0.3_eV_of_the_conduction_band_bottom_percent": {"Ta 5d": 44, "Ca 3d": 33, "N 2p": 12, "Sc 3d": 8, "the rest": 3}, "shares_of_the_highest_filled_state_percent": {"N 2p": 98, "the rest": 2}, "shares_of_the_lowest_empty_state_percent": {"Ta 5d": 46, "Ca 3d": 37, "Sc 3d": 9, "N 2p": 5, "the rest": 3}}, "structure": {"cell": {"a": 5.597, "b": 3.223, "c": 5.823, "beta": 108.54}, "sites": [["Ca", "1a", 0, 0, 0], ["Ca", "1e", 0.5, 0.5, 0], ["Sc", "1f", 0, 0.5, 0.5], ["Ta", "1g", 0.5, 0, 0.5], ["N", "2m", 0.2542, 0, 0.7099], ["N", "2n", 0.2752, 0.5, 0.2894]], "relaxed_in": "r²SCAN", "starting_structure": "a calculated one from the Alexandria database"}, "ground_state": {"method": "r²SCAN", "program": "our DFT code", "energy_above_hull_meV_per_atom": 24, "magnetic_order": "none"}, "notes_on_the_results": {"notes": ["The remaining notes are on the crystal's structure and ground state.", "In r²SCAN, a gap as narrow as this crystal's is often half the real one, or less."]}, "run_times": {"this_property": ["Our DFT code, r²SCAN single point with density of states, 2 runs (8 atoms, 324 k-points, 1,870-point k-mesh for the density of states): 14 to 19 s each on 16 vCPUs (AMD EPYC).", "Of these, the runs added for the analysis of the shells (methods run: r²SCAN) used 3.7 vCPU-minutes.", "Of these, the runs added for the analysis of the band edges (methods run: r²SCAN) used 5.1 vCPU-minutes.", "A calculation may also rest on runs that weren't added for it."]}}